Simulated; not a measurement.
{"formula": "K2Be2AmF8", "space_group": "R-3m", "property": "refractive index and optical absorption", "method": {"name": "r²SCAN by independent particles, moved to HSE06's gap, without excitons, local fields, phonons or spin–orbit coupling", "program": "dft", "known_error": "In our test on PbTe, whose gap spin–orbit coupling nearly closes, this method falsely made it a solar cell of 28% efficiency."}, "notes": ["Spin–orbit coupling, which is left out, may change the gap and this spectrum.", "The onsets share the error of HSE06's gap. We have no test on such magnets, and in our tests on four magnetic dioxides of actinides HSE06 missed the measured gap by 0.3 eV on average.", "The remaining notes are on the crystal's structure and ground state.", "Nearly all the compounds of Am from which the hull is built are copies of like elements' compounds, so a missing competing phase is likelier than usual.", "In our tests against measurement, r²SCAN bound trivalent americium too weakly, by about 0.8 eV for each Am atom, and tetravalent by 0.4. So it can make americium divalent where it really isn't.", "r²SCAN puts the filled 5f levels of americium too high and the empty ones too low, so the real gap may be much wider than r²SCAN's, as it was by 1.5 to 2 eV in our tests of three dioxides.", "The ground state's two gaps alone don't show whether spin–orbit coupling has inverted the bands.", "With spin–orbit coupling a gap in r²SCAN is usually too narrow, unless the bands are inverted, so it needn't be nearer the real one than the gap without.", "r²SCAN can choose the wrong magnetic order, or give one to a crystal that really has none."], "caution": "Some of these results are doubtful; see the notes after them.", "values": {"refractive_index_at_long_wavelengths": 1.5, "electronic_permittivity": 2.26, "refractive_index_at_589_nm": 1.53, "refractive_index_at_589_nm_by_polarisation": {"across c": 1.53, "along c": 1.52}, "birefringence_at_long_wavelengths": 0.003, "birefringence_at_589_nm": 0.01, "abbe_number": null, "onset_of_direct_absorption_at_1_per_μm_eV": 3.9, "onset_above_band_gap_eV": 1.44, "onset_of_direct_absorption_at_10_per_μm_eV": 4.65, "direct_absorption_at_589_nm_per_μm": 0, "efficiency_of_an_ideal_solar_cell_0.5_μm_thick_by_direct_absorption_percent": 4.9}, "structure": {"cell": {"a": 5.393, "c": 20.58}, "sites": [["K", "6c", 0, 0, 0.2025], ["Be", "6c", 0, 0, 0.4042], ["Am", "3a", 0, 0, 0], ["F", "6c", 0, 0, 0.329], ["F", "18h", 0.1566, 0.8434, 0.5711]], "relaxed_in": "r²SCAN", "starting_structure": "a guess, made by putting other elements into another crystal's structure, with its cell estimated from like compounds, by learned potentials and a fit to DFT's volumes"}, "ground_state": {"method": "r²SCAN", "program": "dft", "energy_above_hull_meV_per_atom": 0, "magnetic_order": "ferromagnetic", "kind_of_order_is_decided_in_this_method": false}, "notes_on_the_results": {"notes": ["Spin–orbit coupling takes much of r²SCAN's gap, so this spectrum, which lacks it, may be far from the real one.", "Every transition is moved up by 1.60 eV, which makes the least direct gap 2.48 eV, as in HSE06. That is also its band gap, to within 0.02 eV.", "The transition across r²SCAN's least direct gap, at Γ, is weak: its Kane energy 2|p|²/m is 0.03 eV, as a mean over polarisations (0.04 across c and 0.00 along c). That is summed over the 2 transitions within about 0.03 eV of the lowest. No transition at that point up to 3.0 eV higher has a mean Kane energy of 1 eV.", "Direct absorption that is under 1 per μm, but can still matter in a thick piece, begins at the least direct gap of 2.48 eV.", "Some polarisation reaches 1 per μm at 2.92 eV, but from 3.23 to 3.84 eV none does, and only at 4.03 eV do they all. By axis, it is first reached at 2.92 eV across c and 4.03 eV along c. In between, the strongest absorption falls back to 0.83 per μm, at 3.59 eV.", "Up to 9 eV, the mean ε₂, smoothed by 0.1 eV, has peaks of 0.95 at 5.1 eV and 0.68 at 6.3 eV.", "The mean index rises by 0.0270 from 656 to 486 nm, for an Abbe number of 19.5, which doesn't count, since the crystal absorbs at or near those wavelengths.", "Sunlight (AM1.5G) offers 6.6 mA/cm² above the band gap of 2.46 eV, of which a film 500 nm thick on a mirror, with no reflection at its front, absorbs 2.5. With only the radiative loss of a perfect absorber with that gap, a film's efficiency would be 4.9%. That is as uncertain as the absorption near the edge.", "The shift exceeds the gap that it corrects, so the strength of the absorption near the edge is uncertain. Where that absorption is strong, the index is uncertain too, even at long wavelengths. In a magnet one shift for all transitions is crude, and those within an ion's own shell, which colour many such crystals, are missing. With Am, spin–orbit coupling could lower the edge by anything from almost nothing to about 1.2 eV, and no value from this spectrum is corrected for that. If p, d or f levels of Am form a band edge, spin–orbit coupling mixes them, which can brighten a weak or forbidden transition, though not one that parity forbids, and can shrink the spread between polarisations. r²SCAN misplaces the f levels of Am, so the transitions from or to them are unreliable.", "A weaker band lies below the main absorption, and the onset at 1 per μm may be either's.", "The remaining notes are on the crystal's structure and ground state.", "The magnetic order is undecided, since the lowest states are too close to rank with confidence.", "The gap depends on the order: in r²SCAN and on the same k-points, another state, with opposed spins and no net moment, has a gap that is 0.15 eV wider."]}, "run_times": {"this_property": ["HSE06 single point with band energies (13 atoms, 49 k-points, bands at 3 k-points, spin-polarised): 92 s on 16 vCPUs (Intel Xeon).", "r²SCAN single point with independent-particle optics, 2 runs (13 atoms, 242 k-points, spin-polarised): 1.9 min (1 k-point for the optics, 30 empty bands) and 59 min (51 empty bands, k·p interpolation between the k-points) on 4 vCPUs (Intel Xeon).", "Together these used 4.4 vCPU-hours."]}}